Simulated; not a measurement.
{"formula": "La4SbP2", "space_group": "Cmcm", "property": "a calculation that gave no result", "of": {"calculation": "magnetocrystalline anisotropy", "settings": {"functional": "r2SCAN", "self-consistent": false}}, "method": {"name": "magnetocrystalline anisotropy, for the crystal as relaxed in r²SCAN+rVV10", "program": "dft"}, "notes": ["The remaining notes are on the crystal's structure and ground state.", "r²SCAN+rVV10 can give a metal moments that are too large, or that the real one lacks, and can choose the wrong order."], "caution": "The crystal's structure or ground state is in some doubt; see the notes after the results.", "structure": {"cell": {"a": 4.339, "b": 13.986, "c": 14.339}, "sites": [["La", "4a", 0, 0, 0], ["La", "4c", 0, 0.4384, 0.25], ["La", "8f", 0, 0.2677, 0.6167], ["Sb", "4c", 0, 0.1069, 0.25], ["P", "8f", 0, 0.3644, 0.0605]], "relaxed_in": "r²SCAN+rVV10", "starting_structure": "a calculated one from the Alexandria database"}, "ground_state": {"method": "r²SCAN+rVV10", "program": "dft", "energy_above_hull_meV_per_atom": 28, "magnetic_order": "ferromagnetic", "kind_of_order_is_decided_in_this_method": false}, "notes_on_the_results": {"notes": ["The anisotropy is not settled, since the spins' response to spin–orbit coupling could not be solved.", "The remaining notes are on the crystal's structure and ground state.", "The magnetic order is undecided, since a rougher run with opposed spins, which are slight within the atomic spheres, ended near or below parallel spins and wasn't followed up."]}, "run_times": {"this_calculation": ["r²SCAN single point with force-theorem magnetic anisotropy, stopped by an error (14 atoms, 96 k-points, spin-polarised): 66 s on 16 vCPUs (AMD EPYC)."]}}